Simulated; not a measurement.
{"formula": "SnNbF7", "space_group": "P2_1/m", "property": "point defect", "of": {"defect": "Sn vacancy"}, "method": {"name": "r²SCAN+rVV10 supercell at one k-point, searched from several starting structures in PBEsol, corrected for its size, and set against HSE06's band edges", "program": "VASP 6.6.1, with our DFT code for the band edges and the permittivity, and pydefect 0.10.1 for the correction"}, "notes": ["The remaining notes are on the crystal's structure and ground state.", "The gap of a halide in r²SCAN+rVV10 is typically 25 to 35% too narrow, by our tests."], "caution": "Some of these results are doubtful; see the notes after them.", "values": {"stable_charges": null, "transition_levels": null, "formation_energy_with_fermi_level_at_valence_band_top_eV": null, "formation_energy_with_fermi_level_in_mid_gap_eV": null}, "structure": {"cell": {"a": 4.877, "b": 7.264, "c": 6.731, "beta": 93.69}, "sites": [["Sn", "2e", 0.0503, 0.25, 0.1698], ["Nb", "2e", 0.5428, 0.25, 0.7015], ["F", "2e", 0.3773, 0.25, 0.4175], ["F", "2e", 0.404, 0.25, 0.9849], ["F", "2e", 0.8494, 0.25, 0.5447], ["F", "4f", 0.2014, 0.571, 0.1486], ["F", "4f", 0.3193, 0.0399, 0.6942]], "relaxed_in": "r²SCAN+rVV10", "starting_structure": "a guess, made by putting other elements into another crystal's structure, and relaxing or resizing it with learned potentials"}, "ground_state": {"method": "r²SCAN+rVV10", "program": "our DFT code", "energy_above_hull_meV_per_atom": 0, "magnetic_order": "none"}, "notes_on_the_results": {"notes": ["By its imaginary polar vibration the perfect crystal would distort at 0 K, and these numbers are for the undistorted form.", "Charges from +2 to −2 were calculated, in a supercell of 72 atoms whose images lie 9.9 Å apart. There, at one mean-value k-point, away from Γ, VASP relaxed 28 defect structures with PBEsol, and then, with r²SCAN+rVV10, the best at each charge that the defect held. A relaxation stops, often at its first step in the second functional, once it is predicted to gain under 4 meV more in the first or 8 meV in the second, and that gain is counted. One that runs out of steps may have up to 50 meV left. The size correction (after Kumagai and Oba) uses a static permittivity taken as 14 to over 200 by axis. In our DFT code's perturbation theory with r²SCAN a polar vibration is imaginary, at 45i cm⁻¹, so the crystal has no static permittivity of its own, and that vibration is taken as real and very soft.", "The band edges are HSE06's, by our DFT code, 4.4 eV apart. Aligned by the mean electrostatic potential, HSE06's valence-band top lies 0.47 eV below r²SCAN+rVV10's, and its conduction-band bottom 0.52 eV above r²SCAN+rVV10's, whose gap is 3.43 eV with the supercell's settings. These values leave out spin–orbit coupling, which hardly changes the ground state's gap. Unless it is said below, a deep level stays put while those edges move, so its depth changes by that edge's shift.", "The defect's levels aren't settled, since at a charge of +2 and 0 the whole cell rearranged. Started from the same rearrangement, the perfect supercell gains nothing that matters in PBEsol, so the rearrangement is the defect's own, and reaches too far for this cell.", "The study goes on without counting those runs of the defect, so none of the numbers below is settled. That leaves no calculated state at a charge of +2, though one there may be stable. It may lie far lower, so any formation energy below may be far too high, and any charge beyond those that were calculated is a guess. As the Fermi level rises through the gap, the defect's charge goes from 0 to −1, then −2. (0/−1) isn't settled: at a charge of 0, a state that holds its hole may be missing. (−1/−2) lies 1.55 eV above the valence-band top and 2.87 eV below the conduction-band bottom: its hole traps itself on a single Sn (one with 4 F neighbours). That comes from the closed shell's own orbital, counted from the band edge, which avoids the self-interaction that spreads such a carrier. This level moves with that edge, so HSE06's shift is no part of its depth. In our tests a carrier that spreads this far over its neighbours came out 0.2 to 0.3 eV too deep in a cell of the usual size. It isn't known whether the defect can turn positive.", "At a charge of −2, its 4 nearest F (at first 2.19 to 2.45 Å away) move about 0.15 Å outwards. At a charge of −1 the defect has the trapped hole. 54% of its orbital is on one Sn. The Sn's 4 bonds to F, of 2.20 to 2.40 Å, shorten by between 0.13 and 0.17 Å. Farther out, four F at 2.61 to 4.85 Å move most, by 0.25 to 0.33 Å.", "Formation energy, not settled: 1.03 eV with the Fermi level in mid-gap (3.88 eV or less at the valence-band top and −3.39 eV at the conduction-band bottom), under the conditions of growth that favour the defect most, with a chemical potential, counted from the element at 0 K, of −1.75 eV for Sn, in equilibrium with solid NbF₅ from the Materials Project and solid SnF₃ (structure by analogy). Under the conditions that favour it least, it costs 1.75 eV more. Where the energy is below zero, the defect would form until it had moved the Fermi level.", "At a charge of −1 the defect can capture an electron from the conduction-band bottom, which frees 2.87 eV. Its luminescence isn't settled, since its levels aren't, so these numbers are only for information. The atoms then move, by 4.3 amu^½ Å in mass-weighted distance, and give 1.39 eV to phonons, so the emission peaks at 1.48 eV. Of that relaxation, 0.52 eV is the correction for the cell's size, mostly for the ions' polarisation beyond it. The motion and its forces are only those within the cell. By the forces that set off that motion, the phonons' mean energy is 50 meV, and so the Huang–Rhys factor is 28. That makes the band 0.62 eV wide at half its height in the cold, and 0.72 eV at 300 K. The two states' parabolas cross 0.39 eV up, which is the classical barrier to capture without light. Any error in HSE06's gap passes into these energies.", "At a charge of +2 and 0 at least one starting structure didn't settle, or rearranged the whole cell, and is left out. At a charge of 0 or above, the vacancy's holes can bond the anions around it in many ways. So further starting structures brought those anions together, or moved one towards the empty site. The most promising new structures, if any, were also relaxed in r²SCAN+rVV10, and count where it finds them clearly lower. A still lower one isn't ruled out.", "These further numbers aren't settled. States at a charge of +2 and 0 aren't counted, since the whole cell rearranged. If they are counted, then by r²SCAN+rVV10's own states, at +2, +1, 0, −1 and −2, without the trapped one, (+2/0) lies 1.80 eV above the valence-band top, (0/−2) lies 1.86 eV above the valence-band top and the metastable (0/−1) lies 1.77 eV below the conduction-band bottom."], "on_the_method": {"known_error": "This sort of defect wasn't checked systematically, but donors' levels deeper than 0.1 eV were 0.4 eV from measured ones on average, and anion vacancies' 0.6 eV; formation energies were 0.5 eV off for Schottky and Frenkel pairs, nearly all in halides, and a like calculation of neutral oxygen vacancies was 0.8 eV off."}}, "run_times": {"this_property": ["Our DFT code, r²SCAN single point (18 atoms, 40 k-points): 11 s on 4 vCPUs (AMD EPYC).", "Our DFT code, r²SCAN single point (18 atoms, 168 k-points): 10 s on 16 vCPUs (AMD EPYC).", "Our DFT code, r²SCAN single point with band energies (18 atoms, 40 k-points, bands at 110 k-points): 13 s on 16 vCPUs (AMD EPYC).", "Our DFT code, r²SCAN single point with band energies (18 atoms, 40 k-points, bands at 39 k-points): 12 s on 4 vCPUs (AMD EPYC).", "Our DFT code, HSE06 single point with band energies (18 atoms, 24 k-points, bands at 2 k-points): 44 s on 16 vCPUs (AMD EPYC).", "Our DFT code, r²SCAN single point with band energies (18 atoms, 72 k-points, bands at 4 k-points): 14 s on 4 vCPUs (AMD EPYC).", "Our DFT code, r²SCAN DFPT Γ-point phonons, permittivity and Born charges with their ground state (18 atoms, 40 k-points, further k-points of its own for the field's response): 45 s on 16 vCPUs (AMD EPYC).", "pydefect, finite-size charge corrections, 26 runs: 2 to 16 s each on 4 vCPUs (AMD EPYC), summing to 1.8 min.", "Its runs, timed or not, include those on the perfect crystal, and any on an element, but not those behind its hull of competing phases."]}}